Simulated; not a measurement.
{"material": "Cr₃Si on BP(110)", "family": "semiconductors under one contact", "design": {"semiconductor": "BP", "face": "(110)", "contact": "Cr3Si"}, "name": "Cr₃Si on BP(110)", "semiconductor": "BP", "semiconductor_face": "(110)", "contact": "Cr3Si", "contact_structure": "A15", "contact_space_group": "Pm-3n", "spin": "none, so any magnetic order is left out", "terminating_element": null, "segregated_element": null, "method": "Periodic cells of alternating semiconductor and contact, each with two interfaces and its own orientation of the contact, which takes the strain. The learned potential PET-MAD chose each cell's endings and arrangement. Our DFT code then relaxed all but the semiconductor's middle in r²SCAN (PAW, 480 eV). A barrier joins r²SCAN's Fermi level to the bulk's HSE06 band edges through the electrostatic potential in that middle, with spin–orbit coupling in the valence edge. It and the interface energy are means of the cell's two interfaces. The interface energy is against the bulk semiconductor and the strained contact, whose strain energy is the learned potential's, at the chemical potentials given, which are in the middle of any range that is left free, and against the pure element for any added atoms. That with no reservoir has each cell at the potentials that favour it least, of those that the two crystals allow. A relaxation has settled once its forces are under 0.12 eV/Å and the next step promises under 0.03 eV, or once they are under 0.35 eV/Å and two steps have gained under 0.03 eV.", "check_against_measurements": {"summary": "The calculated electron barriers were compared with 84 published values, for cleanly laid metals and a few silicides on 16 semiconductors, and their difference between two semiconductors under one contact was 0.42 eV off (root mean square), or 0.38 eV without two partly finished cases. Diamond, SiC, GaN and ZnO were then set aside, as their barriers had been 0.6 to 1.2 eV off in separate checks of changing the contact, and on the other eleven it was 0.30 eV off, against 0.58 eV for predicting none, with barriers that were 0.16 eV too low on average, and nearly 0.4 eV on ZnS, ZnTe and CdTe. The difference between two contacts on one III–V crystal was worse than predicting none, and so was that between two nitrides or other such compounds on Si or Ge. On Ge, counting a later comparison, six of the seven contacts that were calculated under 0.35 eV measure 0.49 to 0.60. The ordered alloys, InAs, GaSb, AlSb, AlP, BP, BAs, BeTe, CdSe, the polar faces of CdS, compound contacts on any of these but Si and Ge, hole barriers, interface energies and the effect of changing the face are unchecked.", "properties": {"electron barrier": {"bar": "missed, with an error in a change of 0.42 eV, against a bar of 0.40 and 1.50 for predicting no change, once two partly finished cases are counted", "least_change_taken_as_resolved": "0.45 eV"}}, "failed": {"a barrier's change between two contacts on one III–V crystal": "an error in a change of 0.22 eV, against a bar of 0.40 and 0.17 for predicting no change", "a barrier's change between two nitrides or other such compounds on Si or Ge": "an error in a change of 0.36 eV, against a bar of 0.40 and 0.26 for predicting no change"}}, "notes": ["every interface is clean and at 0 K; the search lets the outer 3 to 4 Å of each crystal mix, which for a reactive metal can take up most or all of the contact, as that may be only 11 Å thick", "the search is short and can miss the lowest arrangement, and the barriers have no image lowering or band bending", "the k-mesh is shifted to leave out the zone's centre, so states at a band's very edge aren't sampled; a negative barrier means that the Fermi level lies in the band, and its size is rough", "VASP supplied the band edges' small steps from the k-mesh to the true extrema, and the spin–orbit shift"], "caution": "Some of these results are doubtful; see the notes after them.", "electron_barrier_eV": 1.3, "hole_barrier_eV": 0.65, "hse06_band_gap_eV": 1.95, "interface_energy_J_per_m2": 2.54, "interface_energy_with_no_reservoir_J_per_m2": 2.84, "values_are": "means over the cells", "cells_without_a_result": 0, "barrier_standard_error_eV": 0.12, "barrier_standard_error_is": "from these cells' scatter", "chemical_potentials_against_the_elements_eV": {"B": -0.48, "P": -0.48, "Cr": -0.23, "Si": -0.7}, "cells": [{"contact_face": "(110)", "contact_strains_percent": [1.2, 1.2], "area_angstrom2": 58.1, "formula": "B50Cr44P50Si16", "electron_barrier_eV": 1.42, "hole_barrier_eV": 0.53, "interface_energy_J_per_m2": 2.54, "k_mesh": [4, 4, 1], "largest_force_eV_per_angstrom": 0.097, "relaxation_settled": true, "thickest_mixed_layer_angstrom": 0.0, "contact_atoms": 60, "contact_atoms_over_3.6_angstrom_from_the_semiconductors": 36, "structure_from_the_learned_potential": {"lattice_angstrom": [[6.409, 4.532, 0.0], [-6.409, 4.532, 0.0], [-2.246, 2.265, 32.521]], "species": ["Cr", "Cr", "Cr", "Cr", "Cr", "Cr", "Cr", "Cr", "Cr", "Cr", "Cr", "Cr", "Si", "Si", "Si", "Si", "Cr", "Cr", "Cr", "Cr", "B", "P", "B", "P", "P", "P", "B", "B", "B", "P", "P", "B", "P", "P", "B", "P", "B", "B", "B", "P", "B", "P", "B", "P", "B", "P", "B", "P", "B", "P", "B", "P", "B", "P", "B", "P", "B", "P", "B", "P", "B", "P", "B", "P", "B", "P", "B", "P", "B", "P", "B", "P", "B", "P", "B", "P", "B", "P", "B", "P", "B", "P", "B", "P", "B", "P", "B", "P", "B", "P", "B", "P", "B", "P", "B", "P", "B", "P", "B", "P", "B", "P", "B", "B", "P", "B", "P", "P", "B", "P", "P", "B", "B", "B", "P", "P", "P", "B", "P", "B", "Cr", "Cr", "Cr", "Cr", "Si", "Si", "Si", "Si", "Cr", "Cr", "Cr", "Cr", "Cr", "Cr", "Cr", "Cr", "Cr", "Cr", "Cr", "Cr", "Si", "Si", "Si", "Si", "Cr", "Cr", "Cr", "Cr", "Cr", "Cr", "Cr", "Cr", "Cr", "Cr", "Cr", "Cr", "Si", "Si", "Si", "Si"], "cartesian_positions_angstrom": [[1.135, 7.397, -13.926], [1.124, 2.868, -13.917], [2.734, 5.13, -13.882], [-3.663, 5.134, -13.877], [5.127, 4.04, -13.171], [-1.296, 4.043, -13.112], [-1.315, 6.271, -13.1], [-1.287, 1.75, -13.09], [1.044, 5.092, -12.348], [2.781, 2.865, -12.302], [-3.646, 2.854, -12.284], [-5.344, 5.156, -12.267], [0.308, 7.458, -11.686], [0.375, 2.883, -11.607], [3.572, 5.104, -11.534], [-2.973, 5.169, -11.47], [-0.641, 5.053, -10.724], [-1.854, 7.548, -10.685], [-0.559, 0.556, -10.695], [-1.835, 3.09, -10.655], [1.667, 1.581, -10.531], [1.782, 6.132, -10.476], [1.585, 2.257, -8.932], [-0.036, 3.464, -8.855], [-0.057, 8.03, -8.844], [3.222, 3.311, -8.805], [-1.544, 6.739, -8.761], [-1.55, 2.224, -8.746], [1.6, 6.899, -8.733], [-3.151, 3.378, -8.747], [1.591, 1.148, -7.269], [3.216, 4.531, -7.247], [1.596, 5.665, -7.216], [4.819, 5.645, -7.211], [-3.186, 4.57, -7.216], [-1.578, 5.657, -7.206], [0.002, 4.535, -7.195], [-0.001, 0.012, -7.183], [1.609, 6.797, -5.607], [0.003, 3.392, -5.611], [-1.599, 6.804, -5.605], [-3.204, 3.411, -5.614], [-1.608, 2.268, -5.608], [3.205, 3.402, -5.621], [1.606, 2.261, -5.63], [0.006, 7.93, -5.606], [-3.205, 4.532, -4.006], [1.602, 5.665, -4.006], [0.0, 0.0, -4.006], [-1.602, 5.665, -4.006], [0.0, 4.532, -4.006], [-1.602, 1.133, -4.006], [3.205, 4.532, -4.006], [1.602, 1.133, -4.006], [-1.602, 6.798, -2.403], [-3.205, 3.399, -2.403], [1.602, 2.266, -2.403], [0.0, 7.931, -2.403], [1.602, 6.798, -2.403], [0.0, 3.399, -2.403], [-1.602, 2.266, -2.403], [3.205, 3.399, -2.403], [-6.409, 4.532, -0.801], [-1.602, 5.665, -0.801], [3.205, 4.532, -0.801], [1.602, 1.133, -0.801], [-3.205, 4.532, -0.801], [1.602, 5.665, -0.801], [0.0, 4.532, -0.801], [-1.602, 1.133, -0.801], [1.602, 2.266, 0.801], [0.0, 7.931, 0.801], [-1.602, 2.266, 0.801], [3.205, 3.399, 0.801], [-1.602, 6.798, 0.801], [-3.205, 3.399, 0.801], [1.602, 6.798, 0.801], [0.0, 3.399, 0.801], [3.205, 4.532, 2.403], [1.602, 1.133, 2.403], [0.0, 4.532, 2.403], [-1.602, 1.133, 2.403], [0.0, 0.0, 2.403], [-1.602, 5.665, 2.403], [-3.205, 4.532, 2.403], [1.602, 5.665, 2.403], [-1.602, 2.266, 4.006], [3.205, 3.399, 4.006], [1.602, 6.798, 4.006], [0.0, 3.399, 4.006], [1.602, 2.266, 4.006], [0.0, 7.931, 4.006], [-1.602, 6.798, 4.006], [-3.205, 3.399, 4.006], [-0.007, 4.529, 5.608], [-1.603, 1.135, 5.621], [-3.199, 4.531, 5.609], [1.596, 5.661, 5.605], [3.202, 4.535, 5.606], [1.598, 1.123, 5.611], [-0.005, -0.008, 5.63], [-1.603, 5.674, 5.613], [1.603, 6.804, 7.183], [1.6, 2.263, 7.196], [3.18, 3.384, 7.205], [-1.622, 6.83, 7.216], [-3.217, 3.372, 7.21], [0.005, 3.393, 7.216], [-1.615, 2.26, 7.247], [0.01, 7.941, 7.27], [-1.661, 5.633, 8.745], [-0.0, 4.627, 8.733], [-3.262, 4.481, 8.748], [3.143, 4.466, 8.762], [4.785, 5.565, 8.803], [1.659, 5.758, 8.846], [1.637, 1.191, 8.858], [-6.393, 4.516, 8.934], [-0.187, 3.862, 10.476], [-0.072, 8.378, 10.535], [-2.973, 5.346, 10.658], [2.161, 7.357, 10.688], [3.45, 5.281, 10.685], [2.239, 2.788, 10.725], [-1.842, 7.432, 11.476], [-1.979, 2.835, 11.54], [-5.187, 5.147, 11.609], [1.286, 5.192, 11.686], [0.527, 7.42, 12.272], [-1.17, 5.115, 12.283], [5.222, 5.126, 12.299], [0.55, 2.824, 12.35], [-3.528, 4.016, 13.098], [2.91, 4.005, 13.107], [-3.518, 6.305, 13.115], [2.876, 6.303, 13.174], [-1.15, 7.399, 13.883], [-1.14, 2.862, 13.888], [0.468, 0.603, 13.918], [0.457, 5.131, 13.927], [1.262, 7.409, 14.685], [1.28, 2.875, 14.697], [4.491, 5.136, 14.688], [-1.928, 5.135, 14.676], [2.076, 5.139, 15.468], [-4.334, 5.136, 15.467], [-2.726, 2.874, 15.464], [3.69, 2.871, 15.456], [-0.328, 6.271, 16.261], [-0.324, 1.739, 16.264], [-0.327, 4.003, 16.262], [-0.323, 8.535, 16.265], [3.677, 5.141, 17.054], [-2.731, 5.139, 17.056], [2.074, 7.407, 17.061], [2.067, 2.871, 17.07], [-1.93, 7.408, 17.825], [-1.913, 2.877, 17.837], [1.268, 5.136, 17.836], [-5.132, 5.136, 17.849]]}, "structure_relaxed_in_r2scan": {"lattice_angstrom": [[6.409, 4.532, 0.0], [-6.409, 4.532, 0.0], [-2.213, 2.256, 32.476]], "species": ["Cr", "Cr", "Cr", "Cr", "Cr", "Cr", "Cr", "Cr", "Cr", "Cr", "Cr", "Cr", "Si", "Si", "Si", "Si", "Cr", "Cr", "Cr", "Cr", "B", "P", "B", "P", "P", "P", "B", "B", "B", "P", "P", "B", "P", "P", "B", "P", "B", "B", "B", "P", "B", "P", "B", "P", "B", "P", "B", "P", "B", "P", "B", "P", "B", "P", "B", "P", "B", "P", "B", "P", "B", "P", "B", "P", "B", "P", "B", "P", "B", "P", "B", "P", "B", "P", "B", "P", "B", "P", "B", "P", "B", "P", "B", "P", "B", "P", "B", "P", "B", "P", "B", "P", "B", "P", "B", "P", "B", "P", "B", "P", "B", "P", "B", "B", "P", "B", "P", "P", "B", "P", "P", "B", "B", "B", "P", "P", "P", "B", "P", "B", "Cr", "Cr", "Cr", "Cr", "Si", "Si", "Si", "Si", "Cr", "Cr", "Cr", "Cr", "Cr", "Cr", "Cr", "Cr", "Cr", "Cr", "Cr", "Cr", "Si", "Si", "Si", "Si", "Cr", "Cr", "Cr", "Cr", "Cr", "Cr", "Cr", "Cr", "Cr", "Cr", "Cr", "Cr", "Si", "Si", "Si", "Si"], "cartesian_positions_angstrom": [[1.105, 7.425, -13.914], [1.103, 2.904, -13.892], [2.716, 5.156, -13.867], [-3.685, 5.161, -13.846], [5.111, 4.05, -13.144], [-1.315, 4.05, -13.103], [-1.333, 6.315, -13.088], [-1.295, 1.793, -13.101], [1.005, 5.086, -12.316], [2.762, 2.901, -12.277], [-3.657, 2.898, -12.27], [-5.361, 5.173, -12.238], [0.304, 7.476, -11.645], [0.332, 2.887, -11.575], [3.545, 5.145, -11.518], [-2.981, 5.187, -11.426], [-0.66, 5.094, -10.706], [-1.869, 7.58, -10.674], [-0.614, 0.589, -10.634], [-1.889, 3.04, -10.658], [1.649, 1.589, -10.515], [1.731, 6.117, -10.435], [1.571, 2.278, -8.922], [-0.052, 3.483, -8.859], [-0.075, 8.038, -8.828], [3.217, 3.305, -8.786], [-1.543, 6.708, -8.787], [-1.548, 2.189, -8.766], [1.579, 6.915, -8.71], [-3.15, 3.352, -8.732], [1.583, 1.146, -7.27], [3.216, 4.533, -7.246], [1.588, 5.662, -7.21], [4.815, 5.647, -7.2], [-3.19, 4.564, -7.217], [-1.584, 5.653, -7.203], [-0.01, 4.531, -7.185], [-0.013, 0.011, -7.168], [1.607, 6.795, -5.603], [0.004, 3.388, -5.605], [-1.602, 6.804, -5.609], [-3.206, 3.408, -5.61], [-1.609, 2.27, -5.608], [3.202, 3.401, -5.62], [1.605, 2.258, -5.63], [0.006, 7.924, -5.598], [-3.205, 4.532, -4.006], [1.602, 5.665, -4.006], [0.0, 0.0, -4.006], [-1.602, 5.665, -4.006], [0.0, 4.532, -4.006], [-1.602, 1.133, -4.006], [3.205, 4.532, -4.006], [1.602, 1.133, -4.006], [-1.602, 6.798, -2.403], [-3.205, 3.399, -2.403], [1.602, 2.266, -2.403], [0.0, 7.931, -2.403], [1.602, 6.798, -2.403], [0.0, 3.399, -2.403], [-1.602, 2.266, -2.403], [3.205, 3.399, -2.403], [-6.409, 4.532, -0.801], [-1.602, 5.665, -0.801], [3.205, 4.532, -0.801], [1.602, 1.133, -0.801], [-3.205, 4.532, -0.801], [1.602, 5.665, -0.801], [0.0, 4.532, -0.801], [-1.602, 1.133, -0.801], [1.602, 2.266, 0.801], [0.0, 7.931, 0.801], [-1.602, 2.266, 0.801], [3.205, 3.399, 0.801], [-1.602, 6.798, 0.801], [-3.205, 3.399, 0.801], [1.602, 6.798, 0.801], [0.0, 3.399, 0.801], [3.205, 4.532, 2.403], [1.602, 1.133, 2.403], [0.0, 4.532, 2.403], [-1.602, 1.133, 2.403], [0.0, 0.0, 2.403], [-1.602, 5.665, 2.403], [-3.205, 4.532, 2.403], [1.602, 5.665, 2.403], [-1.602, 2.266, 4.006], [3.205, 3.399, 4.006], [1.602, 6.798, 4.006], [0.0, 3.399, 4.006], [1.602, 2.266, 4.006], [0.0, 7.931, 4.006], [-1.602, 6.798, 4.006], [-3.205, 3.399, 4.006], [-0.006, 4.528, 5.603], [-1.602, 1.134, 5.62], [-3.199, 4.535, 5.608], [1.595, 5.658, 5.599], [3.203, 4.537, 5.609], [1.597, 1.121, 5.606], [-0.004, -0.008, 5.63], [-1.602, 5.673, 5.61], [1.611, 6.808, 7.169], [1.609, 2.264, 7.186], [3.183, 3.386, 7.203], [-1.62, 6.829, 7.218], [-3.216, 3.38, 7.2], [0.011, 3.395, 7.21], [-1.618, 2.266, 7.246], [0.016, 7.943, 7.27], [-1.661, 5.616, 8.733], [0.018, 4.647, 8.711], [-3.263, 4.453, 8.766], [3.141, 4.44, 8.786], [4.79, 5.57, 8.788], [1.672, 5.769, 8.83], [1.649, 1.214, 8.86], [-6.383, 4.541, 8.923], [-0.134, 3.844, 10.434], [-0.054, 8.382, 10.516], [-2.926, 5.301, 10.658], [2.207, 7.382, 10.637], [3.463, 5.308, 10.675], [2.253, 2.822, 10.708], [-1.834, 7.446, 11.426], [-1.95, 2.872, 11.519], [-5.146, 5.146, 11.576], [1.291, 5.203, 11.646], [0.545, 7.432, 12.239], [-1.157, 5.156, 12.272], [5.241, 5.16, 12.278], [0.588, 2.812, 12.318], [-3.521, 4.051, 13.102], [2.926, 4.041, 13.089], [-3.5, 6.308, 13.105], [2.892, 6.308, 13.146], [-1.132, 7.418, 13.847], [-1.123, 2.881, 13.869], [0.49, 0.629, 13.894], [0.488, 5.151, 13.915], [1.269, 7.427, 14.659], [1.297, 2.896, 14.675], [4.508, 5.154, 14.669], [-1.911, 5.159, 14.666], [2.089, 5.161, 15.441], [-4.32, 5.157, 15.445], [-2.713, 2.897, 15.444], [3.7, 2.894, 15.445], [-0.312, 6.303, 16.238], [-0.309, 1.771, 16.24], [-0.313, 4.023, 16.239], [-0.308, 8.555, 16.239], [3.699, 5.16, 17.037], [-2.71, 5.156, 17.033], [2.092, 7.429, 17.034], [2.088, 2.893, 17.033], [-1.918, 7.427, 17.803], [-1.89, 2.894, 17.819], [1.28, 5.154, 17.809], [-5.119, 5.158, 17.813]]}}, {"contact_face": "(100)", "contact_strains_percent": [1.2, -4.6], "area_angstrom2": 58.1, "formula": "B47Cr49P52Si15", "electron_barrier_eV": 1.18, "hole_barrier_eV": 0.77, "interface_energy_J_per_m2": 2.54, "rough_electron_barriers_at_the_semiconductors_upper_and_lower_faces_from_the_field_in_its_middle_eV": [1.03, 1.32], "k_mesh": [4, 4, 1], "largest_force_eV_per_angstrom": 0.11, "relaxation_settled": true, "thickest_mixed_layer_angstrom": 0.2, "contact_atoms": 64, "contact_atoms_over_3.6_angstrom_from_the_semiconductors": 39, "structure_from_the_learned_potential": {"lattice_angstrom": [[-6.409, 0.0, 0.0], [-3.205, -9.064, 0.0], [-0.228, -4.413, 32.354]], "species": ["Cr", "Cr", "Cr", "Cr", "Si", "Cr", "Si", "Cr", "Cr", "Cr", "Si", "Cr", "Cr", "Cr", "Cr", "B", "B", "P", "P", "P", "P", "P", "P", "B", "B", "P", "B", "P", "B", "B", "B", "P", "P", "B", "P", "B", "P", "B", "P", "B", "P", "B", "P", "B", "P", "B", "P", "B", "P", "B", "P", "B", "P", "B", "P", "B", "P", "B", "P", "B", "P", "B", "P", "B", "P", "B", "P", "B", "P", "B", "P", "B", "P", "B", "P", "B", "P", "B", "P", "B", "P", "B", "P", "B", "P", "B", "P", "B", "P", "B", "P", "B", "P", "B", "P", "B", "P", "B", "P", "B", "P", "B", "P", "P", "B", "B", "P", "B", "P", "P", "P", "Cr", "P", "P", "B", "Cr", "Cr", "Cr", "Si", "Cr", "Cr", "Cr", "Cr", "Cr", "Si", "Cr", "Si", "Cr", "Cr", "Cr", "Si", "Si", "Si", "Cr", "Cr", "Cr", "Cr", "Cr", "Cr", "Cr", "Cr", "Cr", "Si", "Si", "Si", "Cr", "Cr", "Cr", "Cr", "Cr", "Cr", "Cr", "Cr", "Cr", "Si", "Si", "Si", "Cr", "Cr", "Cr", "Cr", "Cr", "Cr"], "cartesian_positions_angstrom": [[-3.27, -4.09, -13.552], [-6.479, -7.1, -13.552], [-6.442, -1.095, -13.517], [-8.924, -7.837, -12.489], [-4.896, -8.682, -12.604], [-4.07, -6.36, -12.482], [-8.082, -5.605, -12.492], [-4.035, -0.29, -12.471], [-7.198, -3.381, -12.444], [-5.665, -4.88, -12.485], [-4.817, -2.526, -12.397], [-2.472, -1.813, -12.353], [-6.41, -7.044, -11.388], [-3.292, -4.293, -11.279], [-6.483, -0.656, -11.058], [-6.541, -4.47, -10.423], [-2.965, -0.176, -10.563], [-8.034, -8.297, -10.389], [-1.651, -3.125, -10.348], [-4.982, -3.388, -10.269], [-4.498, -7.866, -10.448], [-3.18, -5.602, -9.013], [-6.458, -5.691, -8.878], [-8.042, -6.863, -8.875], [-4.756, -6.748, -8.841], [-3.169, -1.11, -8.804], [-4.811, -2.21, -8.72], [-6.411, -1.13, -8.733], [-1.586, -2.221, -8.666], [-3.184, -4.569, -7.273], [-6.412, -4.548, -7.22], [-4.804, -7.89, -7.228], [-8.017, -7.911, -7.215], [-6.408, -9.026, -7.222], [-4.784, -3.432, -7.209], [-3.207, -9.023, -7.197], [-1.606, -3.43, -7.179], [-8.011, -6.793, -5.609], [-6.409, -1.13, -5.612], [-4.805, -6.792, -5.607], [-3.201, -1.126, -5.622], [-4.802, -2.272, -5.61], [-6.407, -5.669, -5.611], [-1.601, -2.27, -5.599], [-3.203, -5.666, -5.63], [-6.409, -4.532, -4.006], [-8.012, -7.931, -4.006], [-3.205, -4.532, -4.006], [-4.807, -7.931, -4.006], [-3.205, 0.0, -4.006], [-4.807, -3.399, -4.006], [0.0, 0.0, -4.006], [-1.602, -3.399, -4.006], [-4.807, -2.266, -2.403], [-6.409, -5.665, -2.403], [-1.602, -2.266, -2.403], [-3.205, -5.665, -2.403], [-4.807, -6.798, -2.403], [-3.205, -1.133, -2.403], [-8.012, -6.798, -2.403], [-6.409, -1.133, -2.403], [-3.205, 0.0, -0.801], [-4.807, -3.399, -0.801], [0.0, 0.0, -0.801], [-1.602, -3.399, -0.801], [-3.205, -4.532, -0.801], [-4.807, -7.931, -0.801], [-6.409, -4.532, -0.801], [-8.012, -7.931, -0.801], [-4.807, -6.798, 0.801], [-3.205, -1.133, 0.801], [-8.012, -6.798, 0.801], [-6.409, -1.133, 0.801], [-1.602, -2.266, 0.801], [-3.205, -5.665, 0.801], [-4.807, -2.266, 0.801], [-6.409, -5.665, 0.801], [-3.205, -4.532, 2.403], [-4.807, -7.931, 2.403], [-6.409, -4.532, 2.403], [-8.012, -7.931, 2.403], [0.0, 0.0, 2.403], [-1.602, -3.399, 2.403], [-3.205, 0.0, 2.403], [-4.807, -3.399, 2.403], [-1.602, -2.266, 4.006], [-3.205, -5.665, 4.006], [-4.807, -2.266, 4.006], [-6.409, -5.665, 4.006], [-8.012, -6.798, 4.006], [-6.409, -1.133, 4.006], [-4.807, -6.798, 4.006], [-3.205, -1.133, 4.006], [0.008, -0.024, 5.643], [-1.58, -3.397, 5.617], [-3.209, -0.014, 5.571], [-4.822, -3.376, 5.632], [-6.408, -4.519, 5.606], [-8.032, -7.961, 5.589], [-3.23, -4.505, 5.628], [-4.807, -7.956, 5.606], [-8.076, -6.734, 7.073], [-3.117, -1.215, 7.122], [-6.486, -5.67, 7.174], [-1.48, -2.248, 7.199], [-4.929, -6.82, 7.185], [-3.286, -5.649, 7.224], [-4.786, -2.31, 7.324], [-6.341, -1.018, 7.39], [-5.344, -8.117, 8.704], [-5.006, -3.813, 8.813], [-4.133, -0.27, 8.849], [-1.434, -3.186, 8.903], [-8.252, -7.23, 8.92], [-3.075, -4.683, 9.008], [-6.748, -5.121, 9.486], [-3.411, -8.7, 9.623], [-3.496, -2.395, 9.673], [-5.037, -6.966, 10.796], [-2.71, -6.22, 10.804], [-2.681, -0.216, 10.862], [-1.113, -1.745, 10.887], [-5.959, -3.21, 10.883], [-4.28, -4.724, 10.881], [-5.111, -0.968, 10.921], [-7.409, -7.752, 10.958], [-1.936, -4.026, 11.039], [-6.662, -5.501, 11.951], [-3.487, -8.506, 11.955], [-3.509, -2.454, 11.972], [-8.301, -6.984, 13.113], [-5.101, -3.97, 13.113], [-1.887, -0.951, 13.124], [-4.284, -6.254, 13.118], [-7.493, -3.222, 13.167], [-4.276, -0.2, 13.128], [-5.876, -7.737, 13.116], [-2.715, -4.729, 13.173], [-5.908, -1.696, 13.151], [-3.484, -8.503, 14.255], [-6.689, -5.492, 14.237], [-3.493, -2.468, 14.268], [-5.091, -6.995, 15.391], [-1.882, -3.985, 15.389], [-5.09, -0.947, 15.38], [-2.689, -6.259, 15.395], [-5.899, -3.234, 15.386], [-2.689, -0.203, 15.384], [-4.294, -4.723, 15.39], [-1.083, -1.697, 15.381], [-7.485, -7.734, 15.392], [-3.481, -8.498, 16.514], [-6.692, -5.496, 16.547], [-3.494, -2.468, 16.486], [-8.292, -6.99, 17.695], [-5.101, -3.971, 17.653], [-1.885, -0.954, 17.626], [-4.282, -6.256, 17.658], [-7.493, -3.225, 17.61], [-4.283, -0.205, 17.633], [-5.883, -7.739, 17.669], [-2.708, -4.73, 17.611], [-5.9, -1.688, 17.616]]}, "structure_relaxed_in_r2scan": {"lattice_angstrom": [[-6.409, 0.0, 0.0], [-3.205, -9.064, 0.0], [-0.241, -4.324, 32.443]], "species": ["Cr", "Cr", "Cr", "Cr", "Si", "Cr", "Si", "Cr", "Cr", "Cr", "Si", "Cr", "Cr", "Cr", "Cr", "B", "B", "P", "P", "P", "P", "P", "P", "B", "B", "P", "B", "P", "B", "B", "B", "P", "P", "B", "P", "B", "P", "B", "P", "B", "P", "B", "P", "B", "P", "B", "P", "B", "P", "B", "P", "B", "P", "B", "P", "B", "P", "B", "P", "B", "P", "B", "P", "B", "P", "B", "P", "B", "P", "B", "P", "B", "P", "B", "P", "B", "P", "B", "P", "B", "P", "B", "P", "B", "P", "B", "P", "B", "P", "B", "P", "B", "P", "B", "P", "B", "P", "B", "P", "B", "P", "B", "P", "P", "B", "B", "P", "B", "P", "P", "P", "Cr", "P", "P", "B", "Cr", "Cr", "Cr", "Si", "Cr", "Cr", "Cr", "Cr", "Cr", "Si", "Cr", "Si", "Cr", "Cr", "Cr", "Si", "Si", "Si", "Cr", "Cr", "Cr", "Cr", "Cr", "Cr", "Cr", "Cr", "Cr", "Si", "Si", "Si", "Cr", "Cr", "Cr", "Cr", "Cr", "Cr", "Cr", "Cr", "Cr", "Si", "Si", "Si", "Cr", "Cr", "Cr", "Cr", "Cr", "Cr"], "cartesian_positions_angstrom": [[-3.267, -4.154, -13.59], [-6.447, -7.179, -13.668], [-6.388, -1.18, -13.558], [-8.864, -7.943, -12.585], [-4.855, -8.742, -12.665], [-4.051, -6.429, -12.505], [-8.083, -5.677, -12.551], [-4.005, -0.367, -12.57], [-7.179, -3.45, -12.471], [-5.678, -4.971, -12.562], [-4.801, -2.604, -12.39], [-2.443, -1.886, -12.369], [-6.422, -7.143, -11.525], [-3.346, -4.386, -11.263], [-6.44, -0.532, -11.08], [-6.468, -4.464, -10.458], [-3.055, -0.121, -10.548], [-8.056, -8.19, -10.362], [-1.674, -3.212, -10.367], [-4.96, -3.345, -10.214], [-4.641, -7.909, -10.364], [-3.199, -5.621, -8.99], [-6.461, -5.694, -8.897], [-8.057, -6.846, -8.847], [-4.781, -6.759, -8.798], [-3.176, -1.104, -8.82], [-4.8, -2.197, -8.701], [-6.406, -1.12, -8.779], [-1.585, -2.23, -8.715], [-3.192, -4.56, -7.271], [-6.416, -4.548, -7.244], [-4.808, -7.894, -7.198], [-8.025, -7.914, -7.208], [-6.409, -9.028, -7.22], [-4.789, -3.423, -7.197], [-3.215, -9.032, -7.206], [-1.608, -3.419, -7.195], [-8.012, -6.794, -5.605], [-6.413, -1.13, -5.616], [-4.808, -6.788, -5.597], [-3.206, -1.13, -5.621], [-4.808, -2.272, -5.604], [-6.41, -5.664, -5.618], [-1.604, -2.27, -5.604], [-3.203, -5.666, -5.629], [-6.409, -4.532, -4.006], [-8.012, -7.931, -4.006], [-3.205, -4.532, -4.006], [-4.807, -7.931, -4.006], [-3.205, 0.0, -4.006], [-4.807, -3.399, -4.006], [0.0, 0.0, -4.006], [-1.602, -3.399, -4.006], [-4.807, -2.266, -2.403], [-6.409, -5.665, -2.403], [-1.602, -2.266, -2.403], [-3.205, -5.665, -2.403], [-4.807, -6.798, -2.403], [-3.205, -1.133, -2.403], [-8.012, -6.798, -2.403], [-6.409, -1.133, -2.403], [-3.205, 0.0, -0.801], [-4.807, -3.399, -0.801], [0.0, 0.0, -0.801], [-1.602, -3.399, -0.801], [-3.205, -4.532, -0.801], [-4.807, -7.931, -0.801], [-6.409, -4.532, -0.801], [-8.012, -7.931, -0.801], [-4.807, -6.798, 0.801], [-3.205, -1.133, 0.801], [-8.012, -6.798, 0.801], [-6.409, -1.133, 0.801], [-1.602, -2.266, 0.801], [-3.205, -5.665, 0.801], [-4.807, -2.266, 0.801], [-6.409, -5.665, 0.801], [-3.205, -4.532, 2.403], [-4.807, -7.931, 2.403], [-6.409, -4.532, 2.403], [-8.012, -7.931, 2.403], [0.0, 0.0, 2.403], [-1.602, -3.399, 2.403], [-3.205, 0.0, 2.403], [-4.807, -3.399, 2.403], [-1.602, -2.266, 4.006], [-3.205, -5.665, 4.006], [-4.807, -2.266, 4.006], [-6.409, -5.665, 4.006], [-8.012, -6.798, 4.006], [-6.409, -1.133, 4.006], [-4.807, -6.798, 4.006], [-3.205, -1.133, 4.006], [0.008, -0.028, 5.639], [-1.574, -3.395, 5.606], [-3.212, -0.009, 5.571], [-4.82, -3.379, 5.634], [-6.401, -4.519, 5.605], [-8.039, -7.964, 5.583], [-3.226, -4.506, 5.63], [-4.806, -7.953, 5.606], [-8.072, -6.737, 7.05], [-3.126, -1.218, 7.117], [-6.484, -5.675, 7.178], [-1.482, -2.23, 7.163], [-4.921, -6.817, 7.191], [-3.286, -5.644, 7.244], [-4.787, -2.304, 7.327], [-6.351, -1.013, 7.392], [-5.336, -8.135, 8.699], [-5.041, -3.798, 8.834], [-4.119, -0.21, 8.831], [-1.481, -3.178, 8.852], [-8.164, -7.164, 8.94], [-3.019, -4.668, 9.016], [-6.804, -5.092, 9.454], [-3.36, -8.632, 9.602], [-3.471, -2.392, 9.692], [-5.0, -6.957, 10.773], [-2.684, -6.205, 10.796], [-2.663, -0.235, 10.841], [-1.111, -1.748, 10.88], [-5.948, -3.176, 10.916], [-4.264, -4.703, 10.891], [-5.108, -0.941, 10.894], [-7.351, -7.71, 10.971], [-1.893, -4.026, 11.091], [-6.616, -5.498, 11.963], [-3.468, -8.491, 11.953], [-3.489, -2.428, 11.968], [-8.28, -6.966, 13.121], [-5.076, -3.953, 13.134], [-1.864, -0.93, 13.13], [-4.265, -6.241, 13.124], [-7.471, -3.199, 13.201], [-4.265, -0.183, 13.133], [-5.851, -7.72, 13.108], [-2.688, -4.712, 13.214], [-5.88, -1.668, 13.15], [-3.464, -8.481, 14.271], [-6.668, -5.474, 14.262], [-3.472, -2.446, 14.277], [-5.073, -6.981, 15.413], [-1.854, -3.964, 15.414], [-5.078, -0.923, 15.389], [-2.671, -6.237, 15.415], [-5.877, -3.211, 15.39], [-2.67, -0.18, 15.395], [-4.277, -4.713, 15.404], [-1.066, -1.677, 15.393], [-7.467, -7.712, 15.4], [-3.455, -8.474, 16.544], [-6.686, -5.488, 16.571], [-3.473, -2.447, 16.497], [-8.283, -6.972, 17.743], [-5.096, -3.962, 17.643], [-1.854, -0.939, 17.652], [-4.278, -6.24, 17.698], [-7.471, -3.204, 17.628], [-4.264, -0.181, 17.649], [-5.867, -7.73, 17.712], [-2.697, -4.711, 17.624], [-5.871, -1.668, 17.624]]}}], "notes_on_the_results": {"notes": ["in cell 2 the two interfaces together are rich in the semiconductor's anions, as the search could choose among a face's endings and add atoms; a real contact with fewer to draw on could have another barrier", "the search could add or remove atoms at the chemical potentials given, as if from a reservoir, and the interface energy includes what that gained; had the two crystals been their only source, with pure elements left over, the same cells would give 2.84 J/m², or less if those elements reacted in turn"]}, "run_times": ["structure search with the learned potential PET-MAD, 2 runs (160 to 163 atoms): 893 to 1,350 s each on 16 vCPUs (AMD EPYC).", "r²SCAN relaxation in our DFT code, 2 runs (160 to 163 atoms): 146 to 182 s each on 16 vCPUs (AMD EPYC).", "r²SCAN single point in our DFT code (160 atoms): 1,006 s on 16 vCPUs (AMD EPYC).", "r²SCAN single point in our DFT code (163 atoms): 155 s on 16 vCPUs (AMD EPYC)."]}